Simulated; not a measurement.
{"formula": "Mn3VBr8", "space_group": "R-3m", "property": "band gap", "method": {"name": "HSE06, without phonons or spin–orbit coupling", "program": "dft", "known_error": "In our tests on 44 magnetic insulators of 3d metals, HSE06 missed the measured gap, mostly an edge of absorption, by 0.7 eV on average, and was usually too wide."}, "notes": ["Whether the gap is direct is judged in the zone of the magnetic cell, which is twice as large as the crystal's primitive cell and folds its bands.", "Excitations within a partly filled d shell can absorb light far below this gap.", "The remaining notes are on the crystal's structure and ground state.", "r²SCAN+U+rVV10 can choose the wrong magnetic order, or give one to a crystal that really has none."], "structure": {"cell": {"a": 7.67, "c": 18.798}, "sites": [["Mn", "9d", 0.5, 0, 0.5], ["V", "3b", 0, 0, 0.5], ["Br", "6c", 0, 0, 0.2475], ["Br", "18h", 0.1645, 0.8355, 0.5805]], "relaxed_in": "r²SCAN+U+rVV10 (U = 1.7 eV on Mn and 1 eV on V)", "starting_structure": "a guess, made by putting other elements into another crystal's structure, and relaxing or resizing it with learned potentials"}, "values": {"band_gap_eV": 3.78, "gap_type": "indirect", "least_direct_gap_eV": 3.85, "sizes_of_the_largest_moments_within_atomic_spheres_μB": {"Mn": 4.55, "V": 2.59}}, "ground_state": {"method": "r²SCAN+U+rVV10", "program": "dft", "energy_above_hull_meV_per_atom": 0, "band_gap_eV": 3.04, "magnetic_order": "antiferromagnetic"}, "run_times": {"this_property": ["HSE06 single point with band energies (24 atoms, 16 k-points, bands at 2 k-points, spin-polarised): 3.1 min on 16 vCPUs (Intel Xeon)."]}}